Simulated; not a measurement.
{"formula": "Ba2Sr2Pd", "space_group": "P4/mmm", "property": "electric field gradients and quadrupole couplings", "method": {"name": "r²SCAN", "program": "our DFT code", "known_error": "In our tests on 74 crystals, 83 quadrupole couplings of various elements lay typically 10% from the measured ones, and within 25% four times in five, though small ones can be far off."}, "notes": ["The gradients are for atoms at rest. Vzz is the tensor's principal value of largest size. A coupling is the size of eQVzz/h, for the isotope's tabulated quadrupole moment Q (Stone, IAEA, INDC(NDS)-0833, 2021). A site's number counts its element's sites in the structure's order.", "The gradient at Pd is what is left of large parts that cancel. In our repeats of gradients over 0.3 × 10²¹ V/m² that passed our other checks, our DFT code's and VASP's sizes differed by over a quarter at 3 of 36 sites of Pd and 12 of 55 of Pt."], "caution": "Some of these results are doubtful; see the notes after them.", "values": {"sites": {"Ba": {"Vzz_1e21_V_per_m2": -8.03, "asymmetry": 0.15, "Vzz_axis": "at right angles to c (towards a neighbouring Pd)", "isotope": "137Ba", "quadrupole_coupling_size_MHz": 45.8, "highest_NQR_line_MHz": 23.0}, "Sr1": {"Vzz_1e21_V_per_m2": -7.15, "asymmetry": 0.0, "isotope": "87Sr", "quadrupole_coupling_size_MHz": 52.7, "highest_NQR_line_MHz": 8.79}, "Sr2": {"Vzz_1e21_V_per_m2": 0.11, "asymmetry": 0.0, "isotope": "87Sr", "quadrupole_coupling_size_MHz": 0.845, "highest_NQR_line_MHz": 0.141}, "Pd": {"Vzz_1e21_V_per_m2": -2.39, "asymmetry": 0.0, "isotope": "105Pd", "quadrupole_coupling_size_MHz": 38.1, "highest_NQR_line_MHz": 11.4}}}, "structure": {"cell": {"a": 6.351, "c": 6.206}, "sites": [["Ba", "2e", 0, 0.5, 0.5], ["Sr", "1a", 0, 0, 0], ["Sr", "1c", 0.5, 0.5, 0], ["Pd", "1b", 0, 0, 0.5]], "relaxed_in": "r²SCAN", "starting_structure": "a calculated one from the Alexandria database"}, "ground_state": {"method": "r²SCAN", "program": "our DFT code", "energy_above_hull_meV_per_atom": 29, "magnetic_order": "none"}, "notes_on_the_results": {"notes": ["Among the atoms of Ba, Vzz lies along 2 different directions.", "At Sr1, Sr2 and Pd, a coarser mesh of k-points may change the gradient by up to a quarter, or by 0.04 × 10²¹ V/m² where it is small."]}, "run_times": {"this_property": ["Our DFT code, r²SCAN single point with electric field gradients, 2 runs (5 atoms): 15 s (686 k-points) and 27 s (1,568 k-points) on 4 vCPUs (AMD EPYC)."]}}